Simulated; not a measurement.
{"formula": "NaSi3BO8", "space_group": "P-1", "property": "the elastic constants, and the bulk, shear and Young's moduli", "method": {"name": "small strains, starting from the crystal as relaxed in r²SCAN", "program": "VASP 6.6.1", "run_in": "r²SCAN", "as_run": ["VASP strained the relaxed crystal, in r²SCAN."], "by_quantity": ["bulk modulus: r²SCAN, Hill's mean"], "in_general": "The cell is strained slightly along each independent direction, its atoms are relaxed, and the elastic constants are read from the stresses, in the ground state's own method and magnetic order. The moduli are Hill's means for a dense polycrystal at 0 K. They say how a perfect crystal gives at first, and nothing of when it yields or breaks. Our DFT code, VASP or ABINIT gives the forces and stresses, and our own scripts fit the constants to them. Outside our DFT code they also relax the atoms, and they correct VASP's stress for its cutoff."}, "notes": ["VASP strained the relaxed crystal, in r²SCAN."], "structure": {"cell": {"a": 6.816, "b": 7.184, "c": 7.437, "alpha": 115.43, "beta": 100.66, "gamma": 107}, "sites": [["Na", "2i", 0.1306, 0.2632, 0.2472], ["Si", "2i", 0.2098, 0.8167, 0.1968], ["Si", "2i", 0.3193, 0.8023, 0.6004], ["Si", "2i", 0.3544, 0.5469, 0.8189], ["B", "2i", 0.2218, 0.1729, 0.8525], ["O", "2i", 0.0032, 0.1421, 0.8722], ["O", "2i", 0.2023, 0.7075, 0.3485], ["O", "2i", 0.2128, 0.9424, 0.7501], ["O", "2i", 0.2355, 0.6517, 0.9819], ["O", "2i", 0.2721, 0.2795, 0.7303], ["O", "2i", 0.2749, 0.5699, 0.6091], ["O", "2i", 0.3823, 0.3109, 0.0743], ["O", "2i", 0.4181, 0.0629, 0.3276]], "relaxed_in": "r²SCAN", "starting_structure": "a measured one from the Crystallography Open Database"}, "values": {"bulk_modulus_in_GPa": 77, "shear_modulus_in_GPa": 51, "Young's_modulus_in_GPa": 126}, "notes_on_the_results": {"notes": ["Elastic constants in GPa (atoms relaxed under strains of about 1%, x along a and y in the plane of a and b): C₁₁ = 231, C₁₂ = 13.6, C₁₃ = 51.3, C₂₂ = 175, C₂₃ = 46.5, C₃₃ = 122, C₄₄ = 61.0, C₅₅ = 41.4, C₆₆ = 40.1, C₁₄ = 0.9, C₁₅ = 14.2, C₁₆ = 7.3, C₂₄ = −34.5, C₂₅ = 6.6, C₂₆ = −13.3, C₃₄ = −22.4, C₃₅ = 7.2, C₃₆ = 5.2, C₄₅ = −0.1, C₄₆ = 7.4, C₅₆ = −4.0.", "A polycrystal, by Hill's mean: bulk modulus 77.4 GPa, shear modulus 51.4 GPa, Young's modulus 126 GPa, Poisson's ratio 0.23."]}, "run_times": {"this_calculation": ["The learned potential PET-OMat, finite-difference Hessian to precondition DFT's relaxation, 13 runs (26 atoms): 13 to 15 s each on 4 vCPUs (AMD EPYC), summing to 3.2 min.", "VASP, r²SCAN relaxation in a fixed cell for the elastic constants, 13 runs (26 atoms, 64 k-points): from 15 min (3 steps) to 57 min (8 steps) on 16 vCPUs, summing to 5.1 h.", "Together these used 81 vCPU-hours."]}}